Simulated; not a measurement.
{"formula": "CuScOTe", "space_group": "P4/nmm", "property": "orbital make-up of the electronic states", "method": {"name": "r²SCAN, with Löwdin's projections of the states", "program": "our DFT code", "known_error": "In our tests on 61 crystals, our DFT code and VASP agreed within 0.05 eV on a centre and 1 point on a share nine times in ten, but another choice of orbitals often changes a share by 10 to 60% of itself, and typically moves a centre by 0.1 eV, or by 0.3 for an early metal's d and 0.7 for a metal's p."}, "notes": ["Our DFT code projects the states on free atoms' orbitals, made orthogonal by Löwdin's method, and our own script averages over energy, so counts and shares are approximate.", "A shell's centre is the mean energy of the middle 80% of its filled states, over all its element's atoms, and its marks are the means around their 10% and 90% points. Its count includes its share of the bonds, so a formally empty shell has one too.", "What a shell has below the lowest energy that is counted, as in the 2s bands of N, O and F, is left out, so its count can be short.", "Energies are from the valence-band top, and states are counted down to −12 eV, or −17 for Te 5s. A shell may have gaps between its marks, so its centre is a mean and needn't be a level. Weight in a distant band can pull a mark far out, and the centre too.", "The shares of the highest filled and the lowest empty state are means over any states that are degenerate with them. Those within 0.3 eV can differ, since a flatter band nearby can outweigh that state.", "The rest of the states lies in shells that aren't named, such as most elements' outer s, or in no orbital, as between the atoms. Most metals' empty p shells aren't projected on, so their neighbours' counts and shares take in part of that weight.", "The d shell of Sc is wide enough to take in part of the neighbours' states, so its weight in the filled states can be too high.", "These states are calculated without spin–orbit coupling, which would split Te 5p.", "The remaining notes are on the crystal's structure and ground state.", "r²SCAN puts Cu's and Ag's filled d levels too high, so such a compound's gap is typically 0.6 to 1.1 eV too narrow, and can close."], "values": {"filled_shells": {"Cu 3d": {"electrons_per_atom": 9.8, "centre_eV": -2.92, "lower_mark_eV": -4.2, "upper_mark_eV": -1.6}, "Sc 3d": {"electrons_per_atom": 1.3, "centre_eV": -5.0, "lower_mark_eV": -6.8, "upper_mark_eV": -1.2}, "O 2p": {"electrons_per_atom": 4.9, "centre_eV": -5.48, "lower_mark_eV": -6.8, "upper_mark_eV": -4.0}, "Te 5s": {"electrons_per_atom": 1.8, "centre_eV": -12.1, "lower_mark_eV": -12.8, "upper_mark_eV": -8.1}, "Te 5p": {"electrons_per_atom": 4.8, "centre_eV": -3.58, "lower_mark_eV": -6.1, "upper_mark_eV": -0.9}}, "shares_within_0.3_eV_of_the_valence_band_top_percent": {"Te 5p": 63, "Cu 3d": 18, "Sc 3d": 14, "O 2p": 3, "the rest": 2}, "shares_within_0.3_eV_of_the_conduction_band_bottom_percent": {"Sc 3d": 78, "Cu 3d": 2, "O 2p": 2, "Te 5s": 1, "Te 5p": 1, "the rest": 15}, "shares_of_the_highest_filled_state_percent": {"Te 5p": 64, "Cu 3d": 16, "Sc 3d": 13, "O 2p": 5, "the rest": 1}, "shares_of_the_lowest_empty_state_percent": {"Sc 3d": 75, "Cu 3d": 3, "O 2p": 3, "Te 5s": 2, "Te 5p": 1, "the rest": 16}}, "structure": {"origin_choice": 2, "cell": {"a": 3.794, "c": 9.343}, "sites": [["Cu", "2a", 0.75, 0.25, 0], ["Sc", "2c", 0.25, 0.25, 0.3984], ["O", "2b", 0.75, 0.25, 0.5], ["Te", "2c", 0.25, 0.25, 0.802]], "relaxed_in": "r²SCAN", "starting_structure": "a calculated one from the Open Quantum Materials Database"}, "ground_state": {"method": "r²SCAN", "program": "our DFT code", "energy_above_hull_meV_per_atom": 100, "magnetic_order": "none"}, "run_times": {"this_property": ["Our DFT code, r²SCAN single point with density of states (8 atoms, 192 k-points, 1,350-point k-mesh for the density of states): 11 s on 16 vCPUs (AMD EPYC)."]}}